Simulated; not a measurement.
{"property": "hyperfine couplings of a paramagnetic defect, as ESR and ENDOR would see them", "host": "bulk hexagonal BN", "formula": "BN", "defect": "Mg on a site of B next to O on a site of N", "symbol": "Mg_B–O_N", "charge": 1, "spin_S": "1/2", "method": "Every coupling is calculated by DFT, and not measured, in the plane-wave PAW program VASP 6.6.1 (a patched build), with the tensors as in Szász, Hornos, Marsman and Gali (Phys. Rev. B 88, 075202). Each is under its method's name: the screened hybrid HSE06; DD-PBE0, an unscreened hybrid with a share of 1/ε∞ = 0.262 of exact exchange (with ε∞ from r²SCAN in our DFT code); the meta-GGA r²SCAN; or the GGA PBEsol. With less exact exchange a trapped carrier tends to spread further. The cell has 168 sites, on the measured lattice (Wyckoff, Crystal Structures, volume 1, 1963), with the Γ point alone, a cutoff of 405 eV and the PAW files B, Mg_pv, N and O. The starting structure and the spin came from an earlier search over sites, shapes and spins, in r²SCAN and HSE06 in our DFT code. HSE06 relaxed it at that spin, aiming at forces under 0.05 eV/Å. Each method was then made self-consistent at that one structure and spin, from HSE06's orbitals. The contact term includes VASP's perturbative term for the core's polarisation at B, N and O, which VASP finds with a GGA's potential in every method. It leaves out the frozen core's polarisation at Mg. The calculation is scalar-relativistic, with no spin–orbit coupling, and so has no g shift and no orbital term. It has no vibrations either. Nuclear spins, moments and abundances are from EasySpin's table, after Stone (IAEA INDC(NDS)-0658 and 0650).", "lab_check": "For nuclei other than transition-metal guests' own, the method passed its check against 73 measured couplings of 45 centres: HSE06's median error in a coupling's size was 7%, with 65 within 30%. DD-PBE0's was 7%, r²SCAN's 10% and PBEsol's 19%. HSE06's median error in 16 measured quadrupole couplings' sizes was 8%, and 58 of 71 centres had the point group of their source's model. Signs weren't checked, and many of the measured values were read from abstracts or from others' tables. Another 8 measured centres have no finished calculation.", "known_error": "In tests in HSE06 on a few centres, the largest coupling of the atom with the most spin changed by up to 7% in a cell twice as large (5 centres, in SiC, AlN, Si₃N₄ and HfO₂), by up to 3% with a higher cutoff and finer grids (9 centres), and by under 1% when relaxed further (10). In the first two of those tests, weaker couplings changed by up to 11% and 6%. All of those were at the Γ point. For five more centres in smaller cells of InGaZnO₄, In₂O₃ and ZnO, three of them at a mean-value point, the higher cutoff and finer grids changed none by over 4%. In narrower gaps the spin reaches further, and the errors are larger: for Se⁺ in Si, in PBEsol, 512 sites on a mesh changed the nearest Si's coupling by about 20%, and a weaker one by over a factor of two. Each PAW file was tested on a few small radicals or free ions, against all-electron X2C in PySCF in the same functional, with the coupling's operator by our own code. Each isotope below has VASP's error in a for the worst test with s-like spin, and for the worst with pure p or d spin, whose a comes from polarisation alone, where there was such a test. Those errors are percentages of the all-electron HSE06 value, and a positive one lies on the side away from zero. With p or d spin, much of r²SCAN's and PBEsol's difference from HSE06 in a is this error in the core's treatment, so b and the atoms' spins compare the functionals more fairly. The field gradients weren't tested in that way. Quadrupole couplings of B, Zn, Ga, Ge and In may be somewhat off. Searching 61 defects again, with three times the random moves, found a lower state at 7 of their 183 stable charges (4%).", "definitions": "Couplings are for H = S·A·I, with the state's whole spin S, and include the sign of the isotope's magnetic moment. The isotropic part a is the contact term. The axial part b is half of the dipolar principal value of largest size, so an axial tensor has a + 2b along its axis and a − b across it. At g = 2, 28.0 MHz splits a line by 1 mT. Vzz is the electric field gradient's principal value of largest size, and η is |Vxx − Vyy|/|Vzz|. In the methods other than HSE06, b and Vzz are from the principal values whose axes lie nearest to HSE06's. An atom's spin is the net spin, in electrons, of all the space that is nearer to it than to any other atom, so a vacancy's is shared among its neighbours. The parts by angular momentum are those within its PAW sphere, which misses much of a diffuse orbital and can take in some of a neighbour's. Places are in Å from the defect's middle. They and the axes are in the Cartesian frame of the primitive cell below. A small v is a vacancy.", "structure_in_HSE06": {"in_words": "One Mg lies between the sites, with 1 O at 1.95 Å and 3 N at 1.95 to 2.12 Å. One O lies on a 3-fold site of N, with 2 B at 1.41 Å and 1 Mg at 1.95 Å. A 3-fold site of B is empty, 1.23 Å from the Mg and 1.64 Å from the O. Those two atoms are 1.95 Å apart.", "atoms_as_element_x_y_z_spin": ["Mg -0.47 0.28 -0.76 0.00", "O 0.94 -0.54 0.30 0.00", "B 0.85 -1.94 0.46 0.00", "B 2.10 0.24 0.46 0.00", "N -1.84 -0.47 0.41 0.41", "N -0.51 1.84 0.42 0.41"]}, "spin_on_all_atoms_by_element": {"HSE06": {"B": 0.03, "Mg": 0.0, "N": 0.98, "O": 0.0}, "DD-PBE0": {"B": 0.03, "Mg": 0.0, "N": 0.98, "O": 0.0}, "r²SCAN": {"B": 0.02, "Mg": 0.0, "N": 0.98, "O": 0.0}, "PBEsol": {"B": 0.05, "Mg": 0.0, "N": 0.94, "O": 0.0}}, "isotopes": {"²⁵Mg": {"I": "5/2", "γ/2π_MHz/T": -2.608, "Q_barn": 0.199, "natural_abundance_percent": 10.0, "tests_on_radicals": {"with s-like spin": {"all_electron_a_in_HSE06_MHz": -177, "VASP's_error_percent": {"HSE06": 0, "r²SCAN": -6, "PBEsol": 0}}, "VASP's_error_in_b_in_HSE06_percent": 1}}, "¹⁷O": {"I": "5/2", "γ/2π_MHz/T": -5.774, "Q_barn": -0.0256, "natural_abundance_percent": 0.038, "tests_on_radicals": {"with s-like spin": {"all_electron_a_in_HSE06_MHz": -275, "VASP's_error_percent": {"HSE06": 3, "r²SCAN": 15, "PBEsol": 6}}, "with pure p spin": {"all_electron_a_in_HSE06_MHz": -58.8, "VASP's_error_percent": {"HSE06": 5, "r²SCAN": 69, "PBEsol": 19}}, "VASP's_error_in_b_in_HSE06_percent": 2}}, "¹⁴N": {"I": "1", "γ/2π_MHz/T": 3.078, "Q_barn": 0.02044, "natural_abundance_percent": 99.632, "tests_on_radicals": {"with s-like spin": {"all_electron_a_in_HSE06_MHz": 127, "VASP's_error_percent": {"HSE06": 2, "r²SCAN": 13, "PBEsol": 5}}, "with pure p spin": {"all_electron_a_in_HSE06_MHz": 26.2, "VASP's_error_percent": {"HSE06": 6, "r²SCAN": 67, "PBEsol": 22}}, "VASP's_error_in_b_in_HSE06_percent": 3}}, "¹¹B": {"I": "3/2", "γ/2π_MHz/T": 13.663, "Q_barn": 0.04059, "natural_abundance_percent": 80.1, "tests_on_radicals": {"with s-like spin": {"all_electron_a_in_HSE06_MHz": 375, "VASP's_error_percent": {"HSE06": 1, "r²SCAN": 2, "PBEsol": 4}}, "with pure p spin": {"all_electron_a_in_HSE06_MHz": -22.0, "VASP's_error_percent": {"HSE06": 99, "r²SCAN": -81, "PBEsol": 5}}, "VASP's_error_in_b_in_HSE06_percent": 2}}}, "about_the_shells": "No symmetry was imposed on the runs. The approximate point group has those of the crystal's operations that keep the nearby atoms within 0.07 Å (0.2 Å in a flexible network, if its bonds match), and the main spins and their couplings within 15%, in HSE06 or on a mesh if one was run. Spins and tensors are averaged over it, since the supercell and its k-point often have less symmetry than the defect. Where they split like nuclei by more than that, the group found is too low. A shell is the nuclei of one element that lie about as far from the defect's middle and whose principal values match within about 5% of the largest, by symmetry or by chance. Its values are their mean, and its place, neighbours and axis are those of one of them. Only the defect's own atoms, those with the most spin and the most strongly coupled are given, and none that lies nearly as close to the defect's image in the next cell. The values are for one frozen structure, whose spin can be gathered on fewer atoms than ESR finds. A real centre that hops or tunnels between like distortions shows their average, and one on another of the host's sites may differ.", "approximate_point_group": "Cs", "shells": [{"nucleus": "²⁵Mg", "count": 1, "role": "the defect's own", "place_Å": "-0.47 0.28 -0.76", "from_the_nearest_atom_with_the_most_spin_Å": 1.95, "neighbours": "1 O at 1.95 Å and 3 N at 1.95 to 2.12 Å", "spin_on_each_atom": {"HSE06": -0.001, "DD-PBE0": -0.001, "r²SCAN": 0.0, "PBEsol": 0.004}, "spin_in_its_sphere_in_HSE06": {"s": -0.004, "d": 0.004}, "isotropic_a_MHz": {"HSE06": 10.4, "DD-PBE0": 10.6, "r²SCAN": 8.08, "PBEsol": 6.73}, "axial_b_MHz": {"HSE06": -0.65, "DD-PBE0": -0.66, "r²SCAN": -0.59, "PBEsol": -0.61}, "principal_values_in_HSE06_MHz": [11.3, 10.9, 9.13], "axis_of_b_in_HSE06": "0.50 0.87 0.00", "quadrupole_coupling_eQVzz/h_MHz": {"HSE06": -11.8, "DD-PBE0": -11.7, "r²SCAN": -11.3, "PBEsol": -10.5}, "η_in_HSE06": 0.51}, {"nucleus": "¹⁷O", "count": 1, "role": "the defect's own", "place_Å": "0.94 -0.54 0.30", "from_the_nearest_atom_with_the_most_spin_Å": 2.78, "neighbours": "2 B at 1.41 Å and 1 Mg at 1.95 Å", "spin_on_each_atom": {"HSE06": 0.0, "DD-PBE0": 0.0, "r²SCAN": 0.0, "PBEsol": 0.002}, "spin_in_its_sphere_in_HSE06": {"s": -0.001}, "isotropic_a_MHz": {"HSE06": 5.36, "DD-PBE0": 5.53, "r²SCAN": 4.0, "PBEsol": 3.16}, "core's_part_of_a_in_HSE06_MHz": 0.03, "axial_b_MHz": {"HSE06": 0.28, "DD-PBE0": 0.28, "r²SCAN": 0.28, "PBEsol": 0.29}, "principal_values_in_HSE06_MHz": [5.92, 5.3, 4.86], "axis_of_b_in_HSE06": "0.32 -0.18 0.93", "quadrupole_coupling_eQVzz/h_MHz": {"HSE06": -5.47, "DD-PBE0": -5.48, "r²SCAN": -5.33, "PBEsol": -5.15}, "η_in_HSE06": 0.84}, {"nucleus": "¹⁴N", "count": 2, "role": "the one with the most spin in HSE06", "place_Å": "-1.84 -0.47 0.41", "neighbours": "2 B at 1.42 to 1.43 Å and 1 Mg at 1.95 Å", "spin_on_each_atom": {"HSE06": 0.407, "DD-PBE0": 0.41, "r²SCAN": 0.392, "PBEsol": 0.362}, "spin_in_its_sphere_in_HSE06": {"s": 0.021, "p": 0.292}, "isotropic_a_MHz": {"HSE06": 43.3, "DD-PBE0": 43.8, "r²SCAN": 47.7, "PBEsol": 31.8}, "core's_part_of_a_in_HSE06_MHz": -20.9, "axial_b_MHz": {"HSE06": 21.3, "DD-PBE0": 21.4, "r²SCAN": 20.6, "PBEsol": 18.3}, "principal_values_in_HSE06_MHz": [85.8, 22.8, 21.3], "axis_of_b_in_HSE06": "0.76 0.53 0.38", "quadrupole_coupling_eQVzz/h_MHz": {"HSE06": 1.99, "DD-PBE0": 2.0, "r²SCAN": 1.89, "PBEsol": 1.74}, "η_in_HSE06": 0.59}, {"nucleus": "¹¹B", "count": 2, "place_Å": "-3.03 0.30 0.53", "from_the_nearest_atom_with_the_most_spin_Å": 1.42, "neighbours": "3 N at 1.42 to 1.45 Å", "spin_on_each_atom": {"HSE06": 0.0, "DD-PBE0": 0.0, "r²SCAN": -0.001, "PBEsol": 0.005}, "spin_in_its_sphere_in_HSE06": {"s": -0.002, "p": -0.004}, "isotropic_a_MHz": {"HSE06": -11.3, "DD-PBE0": -11.5, "r²SCAN": -13.7, "PBEsol": -7.39}, "core's_part_of_a_in_HSE06_MHz": 0.67, "axial_b_MHz": {"HSE06": 2.58, "DD-PBE0": 2.59, "r²SCAN": 2.48, "PBEsol": 2.32}, "principal_values_in_HSE06_MHz": [-15.2, -12.6, -6.17], "axis_of_b_in_HSE06": "0.86 -0.45 -0.24", "quadrupole_coupling_eQVzz/h_MHz": {"HSE06": 3.77, "DD-PBE0": 3.79, "r²SCAN": 3.8, "PBEsol": 3.49}, "η_in_HSE06": 0.08}, {"nucleus": "¹⁴N", "count": 2, "place_Å": "0.78 3.90 0.53", "from_the_nearest_atom_with_the_most_spin_Å": 2.43, "neighbours": "3 B at 1.44 to 1.45 Å", "spin_on_each_atom": {"HSE06": 0.027, "DD-PBE0": 0.027, "r²SCAN": 0.03, "PBEsol": 0.029}, "spin_in_its_sphere_in_HSE06": {"s": 0.002, "p": 0.021}, "isotropic_a_MHz": {"HSE06": 5.3, "DD-PBE0": 5.35, "r²SCAN": 6.0, "PBEsol": 4.55}, "core's_part_of_a_in_HSE06_MHz": -1.55, "axial_b_MHz": {"HSE06": 1.72, "DD-PBE0": 1.71, "r²SCAN": 1.91, "PBEsol": 1.81}, "principal_values_in_HSE06_MHz": [8.75, 3.62, 3.53], "axis_of_b_in_HSE06": "0.32 0.84 0.45", "quadrupole_coupling_eQVzz/h_MHz": {"HSE06": 0.18, "DD-PBE0": 0.18, "r²SCAN": 0.16, "PBEsol": 0.16}, "η_in_HSE06": 0.84}, {"nucleus": "¹⁴N", "count": 2, "place_Å": "-1.75 3.93 0.52", "from_the_nearest_atom_with_the_most_spin_Å": 2.43, "neighbours": "3 B at 1.44 to 1.45 Å", "spin_on_each_atom": {"HSE06": 0.028, "DD-PBE0": 0.027, "r²SCAN": 0.032, "PBEsol": 0.034}, "spin_in_its_sphere_in_HSE06": {"s": 0.002, "p": 0.022}, "isotropic_a_MHz": {"HSE06": 5.0, "DD-PBE0": 5.05, "r²SCAN": 5.81, "PBEsol": 4.49}, "core's_part_of_a_in_HSE06_MHz": -1.61, "axial_b_MHz": {"HSE06": 1.74, "DD-PBE0": 1.71, "r²SCAN": 1.99, "PBEsol": 1.98}, "principal_values_in_HSE06_MHz": [8.48, 3.35, 3.19], "axis_of_b_in_HSE06": "-0.19 0.84 0.52", "quadrupole_coupling_eQVzz/h_MHz": {"HSE06": 0.17, "DD-PBE0": 0.17, "r²SCAN": 0.21, "PBEsol": 0.32}, "η_in_HSE06": 0.92}, {"nucleus": "¹¹B", "count": 2, "place_Å": "-1.73 -1.88 0.52", "from_the_nearest_atom_with_the_most_spin_Å": 1.43, "neighbours": "3 N at 1.43 to 1.47 Å", "spin_on_each_atom": {"HSE06": 0.01, "DD-PBE0": 0.01, "r²SCAN": 0.007, "PBEsol": 0.013}, "spin_in_its_sphere_in_HSE06": {"p": 0.004}, "isotropic_a_MHz": {"HSE06": -2.35, "DD-PBE0": -2.32, "r²SCAN": -4.92, "PBEsol": -0.3}, "core's_part_of_a_in_HSE06_MHz": -0.52, "axial_b_MHz": {"HSE06": 4.47, "DD-PBE0": 4.5, "r²SCAN": 4.34, "PBEsol": 3.99}, "principal_values_in_HSE06_MHz": [-8.0, 6.6, -5.64], "axis_of_b_in_HSE06": "-0.11 0.96 -0.25", "quadrupole_coupling_eQVzz/h_MHz": {"HSE06": 3.62, "DD-PBE0": 3.64, "r²SCAN": 3.65, "PBEsol": 3.35}, "η_in_HSE06": 0.04}, {"nucleus": "¹¹B", "count": 2, "place_Å": "-2.98 -4.05 0.49", "from_the_nearest_atom_with_the_most_spin_Å": 3.76, "neighbours": "3 N at 1.44 to 1.45 Å", "spin_on_each_atom": {"HSE06": 0.003, "DD-PBE0": 0.003, "r²SCAN": 0.004, "PBEsol": 0.004}, "spin_in_its_sphere_in_HSE06": {"s": 0.001, "p": 0.002}, "isotropic_a_MHz": {"HSE06": 3.54, "DD-PBE0": 3.55, "r²SCAN": 3.76, "PBEsol": 3.72}, "core's_part_of_a_in_HSE06_MHz": -0.26, "axial_b_MHz": {"HSE06": 0.81, "DD-PBE0": 0.81, "r²SCAN": 0.9, "PBEsol": 0.86}, "principal_values_in_HSE06_MHz": [5.17, 2.86, 2.59], "axis_of_b_in_HSE06": "0.02 0.99 0.14", "quadrupole_coupling_eQVzz/h_MHz": {"HSE06": 3.72, "DD-PBE0": 3.74, "r²SCAN": 3.75, "PBEsol": 3.45}, "η_in_HSE06": 0.02}], "agreement_between_methods": {"about": "Each is against HSE06. The overlap is 1 − Σ|s − s′|/Σ(|s| + |s′|) over all atoms, and is 1 where their spins are the same. The counts and the mean are over the shells above that have a principal value of 5 MHz or more in HSE06, and the mean is of the changes' sizes, in the principal value whose axis lies nearest to that of HSE06's largest. DD-PBE0 has nearly HSE06's share of exact exchange in this host, so their agreement is little test.", "DD-PBE0": {"overlap_of_the_atoms'_spins": 1.0, "shells_with_the_same_sign_of_a": "8 of 8", "same_strongest_shell": true, "mean_change_in_the_largest_principal_value_percent": 1}, "r²SCAN": {"overlap_of_the_atoms'_spins": 0.96, "shells_with_the_same_sign_of_a": "8 of 8", "same_strongest_shell": true, "mean_change_in_the_largest_principal_value_percent": 16}, "PBEsol": {"overlap_of_the_atoms'_spins": 0.91, "shells_with_the_same_sign_of_a": "8 of 8", "same_strongest_shell": true, "mean_change_in_the_largest_principal_value_percent": 20}}, "host_crystal": {"space_group": "P6_3/mmc", "primitive_cell_Å": ["2.5040 0.0000 0.0000", "-1.2520 2.1685 0.0000", "0.0000 0.0000 6.6610"], "supercell_matrix": [[-2, 3, -1], [-2, 3, 1], [5, 3, -1]], "nearest_image_Å": 12.8}, "run_times": ["a rough start in PBEsol or PBEsol+U, an HSE06 relaxation, and the couplings in HSE06 and then in the three other methods, in VASP (168 atoms): 1,463 s on 16 vCPUs (AMD EPYC)."]}